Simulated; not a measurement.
{"formula": "ThCuAsO", "space_group": "P4/nmm", "property": "optical response and colour of a metal", "method": {"name": "r²SCAN", "program": "dft", "known_error": "In our tests on 21 metals, its reflectance near 633 nm missed the measured one by 4 percentage points in the median, but by 19 to 28 in copper, TiN and AuAl₂, and in an earlier test by 38 in VN."}, "notes": ["The spectrum is that of independent particles, without local fields or spin–orbit coupling. The free electrons' damping isn't calculated, but taken as 0.1 eV. The transitions between bands are smeared by 0.1 eV, and their lifetimes, which would smooth peaks and dips, are left out.", "A reflectance is a flat surface's at normal incidence, and the colour is that of its mirror reflection in daylight. They and ε are means over polarisations. The film is free-standing and has that mean ε, and the sunlight is AM1.5G. The sphere is far smaller than the wavelength, and a value for a range is a mean over photon energy.", "r²SCAN puts the filled d bands of Cu too high, so any transitions from them begin too low, in a true metal by some tenths of an eV.", "The remaining notes are on the crystal's structure and ground state.", "r²SCAN puts Cu's and Ag's filled d levels too high, so such a compound's gap is typically 0.6 to 1.1 eV too narrow, and can close."], "caution": "Some of these results are doubtful; see the notes after them.", "structure": {"origin_choice": 2, "cell": {"a": 3.964, "c": 8.459}, "sites": [["Th", "2c", 0.25, 0.25, 0.3395], ["Cu", "2a", 0.75, 0.25, 0], ["As", "2c", 0.25, 0.25, 0.8241], ["O", "2b", 0.75, 0.25, 0.5]], "relaxed_in": "r²SCAN", "starting_structure": "a calculated one from the Open Quantum Materials Database"}, "values": {"unscreened_plasma_energy_of_free_electrons_eV": null, "polarisation_of_plasmon_and_onset": "none, as they are those of the mean ε", "lowest_plasmon_eV": null, "interband_onset_eV": null, "reflectance_percent": {"450 nm": 45, "550 nm": 44, "633 nm": 44, "650 nm": 44}, "permittivity_at_633_nm": {"ε1": 20, "ε2": 11}, "interband_ε2": {"0.5 eV": 5.4, "0.75 eV": 4.2, "1 eV": 3.3, "1.25 eV": 2.8, "1.5 eV": 2.5, "2 eV": 11, "3 eV": 18, "5 eV": 8.8}, "colour_CIELAB": {"L*": 72, "a*": -1, "b*": -2, "C*": 2}, "sunlight_absorbed_by_an_opaque_piece_percent": 61, "daylight_through_a_10_nm_film_percent": 27, "width_of_hyperbolic_range_eV": 0.0, "absorption_of_a_small_sphere_in_water_um2_per_um3": {"400 to 700 nm": 8.2, "700 to 1350 nm": 1.2}, "mean_interband_ε2_from_800_to_2500_nm": 3.5}, "ground_state": {"method": "r²SCAN", "program": "dft", "energy_above_hull_meV_per_atom": 0, "magnetic_order": "none"}, "notes_on_the_results": {"notes": ["In this method it is a semimetal, whose few free carriers depend on how the Fermi level is smeared. Their plasma energy comes out about 0.7 eV (0.8 across c and 0.4 along c), which is too rough to count as a value, and the plasmon gets none either.", "Up to 8 eV, the mean ε₂ of the transitions between bands has local peaks of 20 at 2.9 eV and 8.8 at 6.0 eV. It is already over 1 at 0.3 eV, the lowest energy that is looked at, so no onset is given.", "Between 0.5 and 5 eV, a small sphere of it in water absorbs with its most prominent peak at 3.66 eV, where its cross-section for each volume is 41 μm² per μm³ and ε is −0.06 + 6.9i for the polarisation that absorbs most. The sphere's plasmon needs ε₁ near −3.5 and a small ε₂.", "From 6.45 eV to 7.08 eV, ε₁ is negative for one polarisation and positive for another, and that is the widest of several such stretches. But to count as hyperbolic it has to be larger in size than ε₂ in both, and no such range is 0.05 eV wide. Within that stretch it comes nearest at 6.62 eV, where ε is 0.81 + 8.3i across c and −0.81 + 8.3i along c."]}, "run_times": {"this_property": ["r²SCAN single point with independent-particle optics (8 atoms, 432 k-points, 64 empty bands): 13 min on 4 vCPUs (AMD EPYC)."]}}